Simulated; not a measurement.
{"formula": "La2Ni2In", "space_group": "Pbam", "property": "surface energy and work function", "of": {"face": "(0 1 0)", "termination": "La, with Ni at 0.54 Å beneath it as cut"}, "method": {"name": "r²SCAN on a slab", "program": "dft", "known_error": "In our r²SCAN tests, work functions were 0.2 eV too low on average and up to 0.7 (37 faces of 16 crystals), and five elements' mean surface energies within 21% of measurement; compounds' are untested."}, "notes": ["The slab has no spin, so any moment that Ni would take up at the face is left out.", "The surface stress is rough: in our test on one face of a metal, it went from 0.8 to 1.9 N/m with the mesh and the thickness.", "The slab is bare and stoichiometric. A learned potential (PET-OMat) chose its cut and starting positions, from which r²SCAN relaxed it. A reconstruction may have been missed, and no other thickness was tried."], "structure": {"cell": {"a": 7.619, "b": 15.439, "c": 3.889}, "sites": [["La", "4g", 0.1099, 0.2162, 0], ["La", "4g", 0.2445, 0.9641, 0], ["Ni", "4h", 0.0551, 0.0744, 0.5], ["Ni", "4h", 0.1912, 0.8185, 0.5], ["In", "4h", 0.0737, 0.6284, 0.5]], "relaxed_in": "r²SCAN", "starting_structure": "a calculated one from the Materials Project", "slab": {"atoms": 20, "thickness_A": 15.4, "surface_cell": {"a": 3.89, "b": 7.62, "gamma": 90.0}}}, "values": {"surface_energy_J_per_m2": 1.15, "work_function_eV": 2.56, "tensile_surface_stress_averaged_over_directions_N_per_m": 1.0, "outer_atoms_move_out_from_slab_middle_A": {"La": -0.11}}, "ground_state": {"method": "r²SCAN", "program": "dft", "energy_above_hull_meV_per_atom": 0, "magnetic_order": "none"}, "notes_on_the_results": {"notes": ["The cut breaks 13.5 La–In (3.39 Å), 13.5 La–La (3.95 to 3.98 Å), 13.5 La–Ni (2.93 Å) and 6.7 Ni–In (3.07 Å) bonds per nm², for the two new faces together.", "Another cut of this face gives 1.15 J/m²."]}, "run_times": {"this_property": ["The learned potential PET-OMat, first guess at the structure, which DFT may not use (20 atoms): 9 s on 4 vCPUs (AMD EPYC).", "The learned potential PET-OMat, screening and relaxations of candidate slabs, 4 runs (at most 112 atoms): from 29 s (1 face) to 3.2 min (15 faces) on 16 vCPUs, summing to 6.3 min.", "r²SCAN relaxation in a fixed cell, 4 runs (cell with vacuum): from 34 s (20 atoms, 50 k-points, 7 steps) to 2.9 min (40 atoms, 30 k-points, 6 steps) on 16 vCPUs, summing to 5.7 min.", "r²SCAN single point, 5 runs: from 38 s (20 atoms, 112 k-points, cell with vacuum) to 89 s (40 atoms, 56 k-points, cell with vacuum) on 16 vCPUs, summing to 5.5 min.", "r²SCAN single point, 2 runs (20 atoms): 3.5 min (560 k-points) and 3.8 min (504 k-points) on 4 vCPUs (Intel Xeon 6975P-C).", "Together these used 5.2 vCPU-hours.", "These runs were for 4 cuts of its faces together."]}}